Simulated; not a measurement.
{"formula": "BaZn2SnBi", "space_group": "P4/nmm", "property": "orbital make-up of the electronic states", "method": {"name": "r²SCAN+rVV10, with Löwdin's projections of the states", "program": "our DFT code", "known_error": "In our tests on 61 crystals, our DFT code and VASP agreed within 0.05 eV on a centre and 1 point on a share nine times in ten, but another choice of orbitals often changes a share by 10 to 60% of itself, and typically moves a centre by 0.1 eV, or by 0.3 for an early metal's d and 0.7 for a metal's p."}, "notes": ["Our DFT code projects the states on free atoms' orbitals, made orthogonal by Löwdin's method, and our own script averages over energy, so counts and shares are approximate.", "A shell's centre is the mean energy of the middle 80% of its filled states, over all its element's atoms, and its marks are the means around their 10% and 90% points. Its count includes its share of the bonds, so a formally empty shell has one too.", "In our tests against measurement (in arXiv:1505.05245 and arXiv:2007.11150), r²SCAN put the d states of Zn and Cd 1.6 to 3.2 eV too high.", "Energies are from the Fermi level, and states are counted down to −17 eV. A shell may have gaps between its marks, so its centre is a mean and needn't be a level. Weight in a distant band can pull a mark far out, and the centre too.", "Densities of states are of both spins, and are converged to about 5%, except beside narrow peaks and in dips. Those at the Fermi level are averaged over about 0.1 eV, so beside a steep edge they take in its tail.", "The rest of the states lies in shells that aren't named, such as most elements' outer s, or in no orbital, as between the atoms. Most metals' empty p shells aren't projected on, so their neighbours' counts and shares take in part of that weight.", "The empty d shell of Ba is projected on for the shares, and not for the counts.", "The d shell of Ba is wide enough to take in part of the neighbours' states, so its weight at the Fermi level can be too high.", "These states are calculated without spin–orbit coupling, which would split Ba 5p, Bi 6p and Sn 5p."], "structure": {"origin_choice": 2, "cell": {"a": 4.925, "c": 10.951}, "sites": [["Ba", "2c", 0.25, 0.25, 0.2342], ["Zn", "2a", 0.75, 0.25, 0], ["Zn", "2c", 0.25, 0.25, 0.6395], ["Sn", "2c", 0.25, 0.25, 0.8779], ["Bi", "2b", 0.75, 0.25, 0.5]], "relaxed_in": "r²SCAN+rVV10", "starting_structure": "a calculated one, made by putting other elements into a structure from the Materials Project or the Crystallography Open Database and relaxing it with the learned potential PET-OMat"}, "values": {"filled_shells": {"Ba 5p": {"electrons_per_atom": 6.0, "centre_eV": -14.24, "lower_mark_eV": -14.4, "upper_mark_eV": -13.9}, "Zn 3d": {"electrons_per_atom": 10.0, "centre_eV": -7.76, "lower_mark_eV": -8.0, "upper_mark_eV": -7.5}, "Sn 5s": {"electrons_per_atom": 1.7, "centre_eV": -7.67, "lower_mark_eV": -9.1, "upper_mark_eV": -3.6}, "Sn 5p": {"electrons_per_atom": 4.1, "centre_eV": -2.5, "lower_mark_eV": -5.7, "upper_mark_eV": -0.8}, "Bi 6s": {"electrons_per_atom": 1.9, "centre_eV": -11.29, "lower_mark_eV": -12.8, "upper_mark_eV": -6.0}, "Bi 6p": {"electrons_per_atom": 4.1, "centre_eV": -3.09, "lower_mark_eV": -6.8, "upper_mark_eV": -0.9}}, "states_at_the_fermi_level_per_eV_per_atom": 0.25, "mean_states_per_eV_per_atom_in_ranges_from_the_fermi_level": {"−1.5 to 0 eV": 0.34, "−0.3 to 0 eV": 0.2, "0 to 0.3 eV": 0.21, "0 to 1.5 eV": 0.41}, "shares_at_the_fermi_level_percent": {"Bi 6p": 32, "Sn 5p": 28, "Ba 5d": 12, "Bi 6s": 2, "Zn 3d": 1, "Sn 5s": 1, "the rest": 23}, "states_at_the_fermi_level_per_eV_per_atom_of_its_element": {"Ba 5d": 0.15, "Zn 3d": 0.006, "Sn 5s": 0.008, "Sn 5p": 0.36, "Bi 6s": 0.029, "Bi 6p": 0.41}}, "ground_state": {"method": "r²SCAN+rVV10", "program": "our DFT code", "energy_above_hull_meV_per_atom": 25, "magnetic_order": "none"}, "notes_on_the_results": {"notes": ["Within 1.5 eV of the Fermi level the density of states, per eV and atom and averaged over about 0.1 eV, is highest (0.76) at +1.25 eV. Within 1.5 eV of the Fermi level it is lowest (0.17) at −0.25 eV."]}, "run_times": {"this_property": ["Our DFT code, r²SCAN+rVV10 single point with density of states, 2 runs (10 atoms, 196 k-points, 1,014-point k-mesh for the density of states): 17 to 20 s each on 16 vCPUs (AMD EPYC).", "Of these, the runs added for the analysis of the shells (methods run: r²SCAN+rVV10) used 5.3 vCPU-minutes.", "Of these, the runs added for the analysis of the Fermi level (methods run: r²SCAN+rVV10) used 4.5 vCPU-minutes.", "A calculation may also rest on runs that weren't added for it."]}}